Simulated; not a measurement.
{"formula": "KGaGeTe3", "space_group": "Cmcm", "property": "Bader charges", "method": {"name": "r²SCAN+rVV10, with Bader's analysis of the density", "program": "our DFT code", "known_error": "In our tests on over 100 crystals, our DFT code's and VASP's mean charges of an element differed by 0.01 e in the median, and by about 0.3 e at most, in perchlorates, where our DFT code's match a calculation with all the electrons."}, "notes": ["Sites are numbered by element in the order of the structure's list, and are given only where an element's atoms differ by 0.05 e or more.", "A Bader charge is not an oxidation state: in a salt it's usually smaller, and in an alloy it also counts how the atoms share the space.", "Our own script averages the atoms' charges, and gives any maximum of the density on a bond between two like atoms of a non-metal or metalloid to those atoms.", "Electrons between the atoms, as in an electride, count as an atom's unless the density has a maximum there.", "The values leave out spin–orbit coupling."], "caution": "The crystal's structure or ground state is in some doubt; see the notes after the results.", "values": {"mean_charges_e": {"K": 0.81, "Ga": 0.64, "Ge": 0.5, "Te": -0.65}, "charges_of_unlike_sites_e": {"Te1": -0.6, "Te2": -0.68}, "mean_basin_volumes_Å3": {"K": 22.5, "Ga": 17.1, "Ge": 19.4, "Te": 42.6}}, "structure": {"cell": {"a": 4.313, "b": 15.425, "c": 11.231}, "sites": [["K", "4c", 0, 0.2527, 0.25], ["Ga", "4c", 0, 0.5446, 0.25], ["Ge", "4a", 0, 0, 0], ["Te", "4c", 0, 0.9385, 0.25], ["Te", "8f", 0, 0.3692, 0.5529]], "relaxed_in": "r²SCAN+rVV10", "starting_structure": "a calculated one from the Open Quantum Materials Database"}, "ground_state": {"method": "r²SCAN+rVV10", "program": "our DFT code", "energy_above_hull_meV_per_atom": 39, "magnetic_order": "none"}, "notes_on_the_results": {"notes": ["The remaining notes are on the crystal's structure and ground state.", "The ground state's bands, in r²SCAN+rVV10, touch or overlap only slightly, and that functional can close a real gap."]}, "run_times": {"this_property": ["Our DFT code, r²SCAN+rVV10 single point with Bader charges (12 atoms, 288 k-points): 29 s on 16 vCPUs (Intel Xeon)."]}}